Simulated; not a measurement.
{"material": "amorphous Al₀.₈Hf₀.₂O₀.₉₇N₀.₄₂ on GaN", "family": "amorphous insulators on GaN and silicon carbide", "design": {"channel": "GaN", "host": "Al", "guest": "Hf", "share": 0.2, "nitrogen": 0.3}, "what": "one cell of amorphous Al₀.₈Hf₀.₂O₀.₉₇N₀.₄₂", "formula": "Al41Hf10N21O50", "method": "Quenched from the melt with the learned potential PET-MAD, which also gave the vibrations, and relaxed with its cell in r²SCAN (our DFT code). The gap with vibrations is from one snapshot, so its difference from the gap at rest is noisy. A gap is at Γ. It passes over one filled level for every 20 anions, and up to as many empty ones that are spread over fewer than ten atoms. The optical permittivity is from r²SCAN in VASP.", "check_against_measurements": {"summary": "Barriers for holes were compared with 18 photoemission values from three groups, mostly of simple oxides on GaN. A change of insulator within one group's values was 0.63 eV off, against 1.03 eV for predicting no change, but among the metal oxides alone it was hardly better than predicting no change. Barriers for electrons failed the same check (1.6 eV off, no better than no change), and oxynitrides, the interface's own dipole and the other properties are unchecked.", "properties": {"barrier for holes": {"bar": "missed, with an error in a change of 0.63 eV, where 0.5 was allowed and predicting no change gives 1.03", "least_change_taken_as_resolved": "0.65 eV"}}, "failed": {"barrier for electrons": "an error in a change of 1.63 eV, against a bar of 0.50 and 1.60 for predicting no change"}}, "known_limit": "Against 12 measured cases on GaN and SiC, ten of this method's conduction edges were within about 0.8 eV, as often high as low. MgO's was about 3 eV too low, and that of an oxide of Al and Ti 1.5 eV too high. So a change in the barrier for electrons between insulators was no better than predicting none.", "caveats": ["By our own rule, a cell is partly crystallised if its cations' strongest Bragg peak is over half a perfect crystal's. Glassy ones have 0.15 to 0.4 of it, and some lie between.", "The hybrid's gaps of these glasses can miss those of real films by about 2 eV either way. Silica's is 9.9 eV against a measured 8.9 (Afanas'ev and Stesmans, 2000), and MgO's barriers on GaN are 2.3 eV for holes and 0.1 for electrons, against a measured 1.2 and 2.8 (Supardan and colleagues, 2019)."], "quench_ps": 13.8, "partly_crystallised": false, "gap_ev": {"r2scan": 3.442, "hse06": 4.242, "dielectric_dependent_pbe0": 5.227, "dielectric_dependent_pbe0_with_vibrations": 4.854}, "cations": {"Al": {"anions_around": 4.268, "median_bond_angstrom": 1.829}, "Hf": {"anions_around": 6.1, "median_bond_angstrom": 2.133}}, "largest_force_left_ev_angstrom": 0.027, "structure_from_learned_potential": {"lattice_angstrom": [[11.263, 0.0, 0.0], [0.0, 11.263, 0.0], [0.0, 0.0, 11.263]], "sites_fractional": [["O", 0.9358, 0.903, 0.0471], ["O", 0.0199, 0.3261, 0.4433], ["O", 0.3183, 0.555, 0.1866], ["O", 0.0868, 0.8895, 0.4904], ["Al", 0.6034, 0.2748, 0.7404], ["O", 0.0684, 0.605, 0.7426], ["Al", 0.0619, 0.0057, 0.0638], ["O", 0.9114, 0.027, 0.631], ["Al", 0.3899, 0.7106, 0.1976], ["N", 0.1583, 0.6423, 0.482], ["O", 0.2898, 0.4445, 0.3905], ["O", 0.6912, 0.9318, 0.5318], ["Al", 0.9451, 0.8762, 0.2133], ["N", 0.4741, 0.5708, 0.4735], ["Al", 0.986, 0.8883, 0.6127], ["O", 0.2693, 0.21, 0.933], ["Al", 0.6053, 0.0896, 0.935], ["Al", 0.782, 0.8427, 0.4402], ["Al", 0.2552, 0.2422, 0.0953], ["Al", 0.0337, 0.2439, 0.3126], ["Hf", 0.6473, 0.7557, 0.8339], ["Hf", 0.1441, 0.0315, 0.3861], ["Al", 0.821, 0.5011, 0.0036], ["Al", 0.52, 0.3311, 0.0871], ["O", 0.7887, 0.6048, 0.1288], ["Al", 0.3604, 0.1458, 0.2614], ["Al", 0.3128, 0.4842, 0.0413], ["O", 0.67, 0.5318, 0.9597], ["Al", 0.9719, 0.385, 0.5767], ["O", 0.8399, 0.3371, 0.9845], ["O", 0.5069, 0.8168, 0.4276], ["Al", 0.6375, 0.1103, 0.1649], ["O", 0.5131, 0.1857, 0.832], ["N", 0.0388, 0.1604, 0.0374], ["Hf", 0.7757, 0.3512, 0.2905], ["O", 0.0501, 0.8805, 0.7573], ["Al", 0.5671, 0.6722, 0.3804], ["Al", 0.1575, 0.562, 0.6234], ["N", 0.5321, 0.0966, 0.2891], ["N", 0.5351, 0.6223, 0.2274], ["O", 0.0621, 0.7161, 0.9508], ["O", 0.736, 0.0892, 0.8507], ["Al", 0.5327, 0.903, 0.5708], ["Al", 0.4147, 0.9009, 0.7737], ["N", 0.5895, 0.759, 0.0016], ["O", 0.7132, 0.6986, 0.4253], ["O", 0.2819, 0.7925, 0.1037], ["N", 0.1952, 0.2129, 0.3124], ["O", 0.9772, 0.1086, 0.3569], ["O", 0.7181, 0.3657, 0.7922], ["N", 0.2585, 0.5918, 0.9305], ["Al", 0.3772, 0.1176, 0.8731], ["Hf", 0.3475, 0.6993, 0.5132], ["O", 0.711, 0.6171, 0.7313], ["O", 0.3607, 0.2799, 0.5765], ["O", 0.4, 0.8245, 0.6281], ["N", 0.3095, 0.9911, 0.3332], ["O", 0.8418, 0.5166, 0.3392], ["N", 0.7507, 0.2121, 0.3977], ["Hf", 0.4521, 0.4519, 0.2917], ["Al", 0.6328, 0.6297, 0.0896], ["Al", 0.0421, 0.7458, 0.4369], ["Hf", 0.7314, 0.0281, 0.6904], ["N", 0.464, 0.046, 0.5245], ["Al", 0.2137, 0.5752, 0.3296], ["Hf", 0.2063, 0.3042, 0.4795], ["Al", 0.9691, 0.8328, 0.9066], ["O", 0.4545, 0.4367, 0.9981], ["O", 0.0786, 0.5328, 0.2635], ["N", 0.9038, 0.7581, 0.5404], ["O", 0.9257, 0.2719, 0.6772], ["N", 0.3132, 0.0308, 0.7502], ["N", 0.8771, 0.5097, 0.5881], ["O", 0.8902, 0.5211, 0.8585], ["Hf", 0.5803, 0.1766, 0.4532], ["O", 0.79, 0.1553, 0.1766], ["Al", 0.217, 0.7623, 0.9636], ["Al", 0.2616, 0.9347, 0.1823], ["Al", 0.8289, 0.0858, 0.3256], ["Al", 0.0229, 0.1467, 0.6531], ["O", 0.3005, 0.0837, 0.1224], ["N", 0.3917, 0.2992, 0.1882], ["O", 0.324, 0.7931, 0.8458], ["Al", 0.4589, 0.4228, 0.5561], ["Al", 0.9249, 0.5945, 0.2203], ["N", 0.1622, 0.1318, 0.5549], ["Al", 0.0637, 0.4229, 0.1538], ["O", 0.0395, 0.3593, 0.8529], ["O", 0.1281, 0.4109, 0.611], ["Al", 0.4644, 0.9511, 0.3435], ["O", 0.9757, 0.5256, 0.0693], ["O", 0.3068, 0.7129, 0.334], ["O", 0.1542, 0.9315, 0.9529], ["Al", 0.9007, 0.2292, 0.0819], ["Al", 0.111, 0.2326, 0.9105], ["O", 0.593, 0.2042, 0.0449], ["Al", 0.5282, 0.8932, 0.0566], ["O", 0.6218, 0.3851, 0.203], ["N", 0.8213, 0.9258, 0.3092], ["Hf", 0.0849, 0.5291, 0.9141], ["O", 0.6548, 0.1752, 0.6308], ["O", 0.5107, 0.6266, 0.8045], ["Hf", 0.8877, 0.635, 0.7142], ["O", 0.4608, 0.9913, 0.9374], ["Al", 0.3303, 0.1097, 0.602], ["O", 0.5261, 0.3454, 0.431], ["O", 0.0834, 0.1223, 0.7952], ["O", 0.9706, 0.7327, 0.288], ["Al", 0.8272, 0.6014, 0.4706], ["N", 0.9429, 0.3272, 0.2087], ["N", 0.097, 0.9479, 0.2136], ["Al", 0.163, 0.9864, 0.8045], ["Al", 0.876, 0.3536, 0.8223], ["O", 0.3064, 0.5925, 0.6656], ["O", 0.5304, 0.4088, 0.6947], ["O", 0.4608, 0.8684, 0.1976], ["Al", 0.6198, 0.5041, 0.802], ["O", 0.8377, 0.7898, 0.8272], ["N", 0.5856, 0.9021, 0.7386], ["N", 0.1791, 0.3858, 0.0513], ["O", 0.6444, 0.9944, 0.0636], ["Al", 0.3578, 0.6388, 0.81]]}, "structure_after_r2scan": {"lattice_angstrom": [[11.042, -0.043, 0.228], [-0.043, 11.367, 0.157], [0.228, 0.157, 11.402]], "sites_fractional": [["O", 0.9346, 0.8926, 0.0537], ["O", 0.0224, 0.3247, 0.4515], ["O", 0.3444, 0.5551, 0.1586], ["O", 0.089, 0.8863, 0.494], ["Al", 0.5996, 0.2804, 0.7392], ["O", 0.0652, 0.5969, 0.7435], ["Al", 0.0603, 0.0011, 0.0643], ["O", 0.9078, 0.0239, 0.6322], ["Al", 0.3917, 0.7104, 0.1876], ["N", 0.1535, 0.6381, 0.4848], ["O", 0.2948, 0.4459, 0.3824], ["O", 0.6968, 0.9256, 0.5359], ["Al", 0.9447, 0.8707, 0.2175], ["N", 0.4804, 0.591, 0.4778], ["Al", 0.9832, 0.8856, 0.6191], ["O", 0.2657, 0.2064, 0.9222], ["Al", 0.606, 0.094, 0.9368], ["Al", 0.7879, 0.8384, 0.4458], ["Al", 0.2652, 0.2459, 0.0771], ["Al", 0.0328, 0.2489, 0.3223], ["Hf", 0.6434, 0.7534, 0.8361], ["Hf", 0.1355, 0.0301, 0.3849], ["Al", 0.823, 0.5032, 0.0149], ["Al", 0.5333, 0.339, 0.0709], ["O", 0.799, 0.617, 0.1328], ["Al", 0.3533, 0.1538, 0.257], ["Al", 0.3262, 0.4828, 0.0233], ["O", 0.6705, 0.5389, 0.9791], ["Al", 0.9728, 0.3819, 0.5838], ["O", 0.8365, 0.3399, 0.9985], ["O", 0.5088, 0.8226, 0.4194], ["Al", 0.6325, 0.1182, 0.1642], ["O", 0.5128, 0.1872, 0.8343], ["N", 0.0314, 0.1542, 0.0357], ["Hf", 0.7681, 0.3474, 0.2949], ["O", 0.049, 0.8782, 0.7587], ["Al", 0.5729, 0.6832, 0.3742], ["Al", 0.1568, 0.5569, 0.625], ["N", 0.5231, 0.1118, 0.2899], ["N", 0.5422, 0.6318, 0.2292], ["O", 0.0596, 0.7109, 0.9497], ["O", 0.7344, 0.08, 0.8436], ["Al", 0.5372, 0.8949, 0.566], ["Al", 0.412, 0.8976, 0.7636], ["N", 0.5894, 0.7666, 0.0049], ["O", 0.7188, 0.697, 0.4263], ["O", 0.28, 0.7917, 0.0997], ["N", 0.1971, 0.2165, 0.318], ["O", 0.972, 0.1124, 0.3588], ["O", 0.7064, 0.3638, 0.811], ["N", 0.2581, 0.5911, 0.9249], ["Al", 0.3768, 0.1117, 0.8679], ["Hf", 0.3449, 0.7054, 0.5073], ["O", 0.7062, 0.6056, 0.7497], ["O", 0.3788, 0.2474, 0.5434], ["O", 0.3975, 0.8217, 0.6239], ["N", 0.3036, 0.9952, 0.3326], ["O", 0.8387, 0.5109, 0.3423], ["N", 0.7405, 0.208, 0.4022], ["Hf", 0.454, 0.4564, 0.2752], ["Al", 0.6441, 0.6454, 0.0962], ["Al", 0.0409, 0.746, 0.4439], ["Hf", 0.722, 0.0318, 0.6844], ["N", 0.466, 0.032, 0.5159], ["Al", 0.2071, 0.5731, 0.3425], ["Hf", 0.2142, 0.2981, 0.4804], ["Al", 0.9647, 0.8268, 0.911], ["O", 0.4707, 0.4278, 0.9585], ["O", 0.0847, 0.5322, 0.2602], ["N", 0.9021, 0.7567, 0.5499], ["O", 0.9219, 0.2691, 0.6859], ["N", 0.3152, 0.0286, 0.7468], ["N", 0.8768, 0.507, 0.5907], ["O", 0.8884, 0.5176, 0.8666], ["Hf", 0.5616, 0.1858, 0.4577], ["O", 0.7859, 0.1594, 0.186], ["Al", 0.214, 0.7599, 0.9651], ["Al", 0.2704, 0.9348, 0.1834], ["Al", 0.8218, 0.0839, 0.3299], ["Al", 0.0177, 0.1427, 0.6565], ["O", 0.3005, 0.0928, 0.1214], ["N", 0.3957, 0.31, 0.1694], ["O", 0.3178, 0.7956, 0.8413], ["Al", 0.5003, 0.4523, 0.5477], ["Al", 0.929, 0.5927, 0.2247], ["N", 0.1595, 0.1259, 0.5564], ["Al", 0.0725, 0.4218, 0.155], ["O", 0.037, 0.3538, 0.8567], ["O", 0.1354, 0.4061, 0.6107], ["Al", 0.4604, 0.9639, 0.3522], ["O", 0.9791, 0.5207, 0.074], ["O", 0.3065, 0.7006, 0.3255], ["O", 0.1515, 0.9297, 0.9514], ["Al", 0.9021, 0.2318, 0.0913], ["Al", 0.1038, 0.222, 0.9049], ["O", 0.6029, 0.2095, 0.0395], ["Al", 0.5265, 0.9002, 0.057], ["O", 0.6255, 0.3902, 0.1914], ["N", 0.8226, 0.9253, 0.3143], ["Hf", 0.0852, 0.5229, 0.9151], ["O", 0.6428, 0.18, 0.6297], ["O", 0.5033, 0.6289, 0.8157], ["Hf", 0.882, 0.6289, 0.7175], ["O", 0.4617, 0.9964, 0.9419], ["Al", 0.3277, 0.0946, 0.5929], ["O", 0.5493, 0.3707, 0.4235], ["O", 0.0785, 0.1158, 0.7948], ["O", 0.9703, 0.7278, 0.2988], ["Al", 0.8273, 0.5945, 0.4715], ["N", 0.9456, 0.3269, 0.2148], ["N", 0.0976, 0.9459, 0.2137], ["Al", 0.1604, 0.9825, 0.8036], ["Al", 0.869, 0.3537, 0.8359], ["O", 0.3036, 0.6015, 0.6613], ["O", 0.5276, 0.4111, 0.6903], ["O", 0.4468, 0.8786, 0.1954], ["Al", 0.5993, 0.4987, 0.8374], ["O", 0.8359, 0.7828, 0.8299], ["N", 0.5818, 0.8968, 0.7349], ["N", 0.1863, 0.3873, 0.0454], ["O", 0.6428, 0.0017, 0.0692], ["Al", 0.3503, 0.646, 0.8008]]}, "run_times": ["r²SCAN and HSE06 on the channel's crystal in our DFT code (4 atoms): 11 s on 16 vCPUs (Intel Xeon).", "melt, quench and vibrations of the glass with PET-MAD, 6 runs (122 atoms): 2,250 to 2,827 s each on 4 vCPUs (AMD EPYC).", "r²SCAN relaxation of the glass in our DFT code, 6 runs (122 atoms): 107 to 563 s each on 16 vCPUs (AMD EPYC, Intel Xeon).", "levels of the glass in our DFT code, once with HSE06 and twice with dielectric-dependent PBE0, 6 runs (122 atoms): 237 to 898 s each on 16 vCPUs (AMD EPYC, Intel Xeon).", "melt and quench of the insulator on the channel with PET-MAD, 10 runs (305 atoms): 1,563 to 2,465 s each on 16 vCPUs (AMD EPYC).", "r²SCAN relaxation of the stack in our DFT code, 10 runs (395 atoms): 376 to 1,058 s each on 16 vCPUs (AMD EPYC, Intel Xeon)."]}